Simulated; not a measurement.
{"formula": "Eu2I3Br", "space_group": "P3m1", "property": "relaxed structure and formation energy", "method": {"name": "r²SCAN+rVV10", "program": "our DFT code", "known_error": "On layered crystals in our tests, it missed measured formation enthalpies by 0.08 eV per atom and volumes by 1.9% on average. Its competing phases and elements may have used any of our builds. Put on one zero, their energies agreed within 0.13 meV per atom in nine of ten, but about one magnetic run in fifty ended in another state."}, "notes": ["The values with spin–orbit coupling rest on a further run, with no atom moved and the spins started along c. All the others leave it out. In our tests on six compounds, our DFT code and VASP differed by 0.01 eV per atom on average in the coupling's effect on the formation energy.", "The hull is built from a list of measured and predicted phases of these elements, in the same method. Most of those were relaxed by a learned potential and then loosely by DFT, which in a few left the potential's cell as it was.", "A label such as Eu1 counts that element's sites, in the structure's order.", "Our list of phases has no other structure of this formula, so none was compared.", "r²SCAN can make the volume of a compound of divalent Eu 5% too small.", "With spin–orbit coupling a gap in r²SCAN+rVV10 is usually too narrow, so it needn't be nearer the real one than the gap without.", "r²SCAN+rVV10 can choose the wrong magnetic order, or give one to a crystal that really has none."], "caution": "Some of these results are doubtful; see the notes after them.", "structure": {"cell": {"a": 4.607, "c": 26.904}, "sites": [["Eu", "1a", 0, 0, 0], ["Eu", "1a", 0, 0, 0.262], ["Eu", "1b", "1/3", "2/3", 0.4761], ["Eu", "1b", "1/3", "2/3", 0.7382], ["I", "1a", 0, 0, 0.5451], ["I", "1a", 0, 0, 0.8065], ["I", "1b", "1/3", "2/3", 0.0684], ["I", "1c", "2/3", "1/3", 0.1933], ["I", "1c", "2/3", "1/3", 0.67], ["I", "1c", "2/3", "1/3", 0.9319], ["Br", "1b", "1/3", "2/3", 0.3168], ["Br", "1c", "2/3", "1/3", 0.422]], "relaxed_in": "r²SCAN+rVV10", "before_relaxation": {"source": "a calculated one from the Open Quantum Materials Database", "space_group": "P3m1", "cell": {"a": 4.615, "c": 28.945}, "sites": [["Eu", "1a", 0, 0, 0], ["Eu", "1a", 0, 0, 0.2554], ["Eu", "1b", "1/3", "2/3", 0.493], ["Eu", "1b", "1/3", "2/3", 0.7485], ["I", "1a", 0, 0, 0.5564], ["I", "1a", 0, 0, 0.8114], ["I", "1b", "1/3", "2/3", 0.0624], ["I", "1c", "2/3", "1/3", 0.1921], ["I", "1c", "2/3", "1/3", 0.6862], ["I", "1c", "2/3", "1/3", 0.9372], ["Br", "1b", "1/3", "2/3", 0.3058], ["Br", "1c", "2/3", "1/3", 0.4427]]}}, "values": {"formation_energy_eV_per_atom": -1.95, "energy_above_hull_meV_per_atom": 40, "cohesive_energy_eV_per_atom": 3.72, "band_gap_eV": 0.94, "gap_is_direct": false, "least_direct_gap_eV": 0.99, "density_g_per_cm3": 5.13, "volume_Å3_per_atom": 41.21, "magnetic_order": "ferromagnetic", "kind_of_order_is_decided_in_this_method": false, "net_moment_μB_per_formula_unit": 14.0, "formation_energy_with_spin_orbit_eV_per_atom": -1.931, "band_gap_with_spin_orbit_eV": 0.71, "dimensions_of_bonding": 2, "is_polar": true, "nearest_neighbours_Å": {"Eu–Br": 3.03, "Eu–I": 3.23}, "neighbours": {"Eu1 and Eu4": "6 I at 3.23 Å [EuI₆ octahedron]", "Eu2 and Eu3": "3 Br at 3.03 to 3.04 Å and 3 I at 3.24 Å [EuBr₃I₃ octahedron, angles 85 to 99°]", "I1, I2, I3, I4, I5 and I6": "3 Eu at 3.23 to 3.24 Å", "Br1 and Br2": "3 Eu at 3.03 to 3.04 Å"}, "lowest_mixture_of_other_formulas": [{"formula": "EuI2", "space_group": "Pnma", "share_of_atoms": 0.5, "formation_energy_eV_per_atom": -1.856, "structure_is_from": "the Materials Project"}, {"formula": "EuIBr", "space_group": "Pnma", "share_of_atoms": 0.5, "formation_energy_eV_per_atom": -2.123, "structure_is_from": "the Materials Project"}], "energy_above_that_mixture_meV_per_atom": 40}, "notes_on_the_results": {"notes": ["DFT reaches this structure both by itself and after a learned potential has taken the relaxation's first steps. No distortion of lower symmetry was looked for, except any that an order of spins or orbitals brings, so the crystal may be unstable against one.", "The lowest orders that were compared lie within 1 meV per magnetic atom of each other, so in this method the crystal would order only below about 10 K, if at all, unless other pairs of spins couple more strongly.", "The crystal's relaxation moved far from the starting structure.", "Through their 6 I, Eu1 and Eu4 each share edges with 6 Eu. Through their 3 I and 3 Br, Eu2 and Eu3 each share edges with 6 Eu.", "The strongest bonds, judged by their lengths, form layers, and the shortest contact between those is Br–Br at 3.88 Å.", "The formation energy is relative to distorted bcc Eu (antiferromagnetic in r²SCAN+rVV10), solid I₂ and solid Br₂.", "The magnetic order is undecided, since the lowest states are too close to rank with confidence.", "The band gap is indirect, from Γ to M. Both edges of the gap belong to the majority spin. The least direct gap within one spin lies at M. r²SCAN puts europium's filled 4f states too high, so the real gap may be much wider than r²SCAN's."]}, "run_times": {"relaxation_and_ground_state": ["Our DFT code, r²SCAN+rVV10 single point, 17 runs (12 atoms, spin-polarised): from 16 s (25 k-points, light settings) to 41 s (50 k-points, light settings) on 4 vCPUs, summing to 7.0 min.", "Our DFT code, r²SCAN+rVV10 single point, 27 runs (spin-polarised, light settings): from 10 s (24 atoms, 25 k-points) to 39 s (24 atoms, 18 k-points) on 16 vCPUs, summing to 9.7 min.", "Our DFT code, r²SCAN+rVV10 relaxation, 8 runs (spin-polarised): from 10 s (12 atoms, 25 k-points, 2 steps) to 66 s (12 atoms, 25 k-points, 9 steps) on 16 vCPUs, summing to 4.1 min.", "Our DFT code, r²SCAN+rVV10 single point with band energies, 3 runs (12 atoms, spin-polarised): from 15 s (36 k-points, bands at 9 k-points) to 53 s (128 k-points, bands at 38 k-points) on 16 vCPUs, summing to 93 s.", "Our DFT code, r²SCAN+rVV10+SOC single point with band energies, 2 runs (12 atoms, 36 k-points): 28 s (with a search for the band edges over many further k-points) and 33 s (bands at 9 k-points) on 16 vCPUs (AMD EPYC).", "Together these used 4.8 vCPU-hours."]}}